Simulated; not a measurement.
{"property": "the formation energy and dipole of a step, from a vicinal face", "crystal": "fcc Ni", "terrace": "(100)", "step": "the step along [011]", "vicinal_face": "(11 -1 1)", "PBEsol_sizes_ang": {"terraces' width": 13.46, "step's period": 2.45, "step's height": 1.73}, "series": ["The step along [011] on Ni(100), by the terraces' width", "The step along [011] between (100) terraces, on the (11 -1 1) faces of fcc crystals, by the crystal"], "method": "Plane-wave PAW DFT in VASP 6.6.1, in r²SCAN+rVV10, PBEsol, RPBE and LDA, with the dataset Ni (made for PBE), a cutoff of 400 eV and 0.3 eV of first-order Methfessel–Paxton smearing, from which the energies are extrapolated to none. In rVV10, b is 11.95. PBEsol relaxed the atoms, keeping their symmetry, until no force passed 0.010 eV/Å, with rough real-space projectors and 24 k-points in the whole zone. Each method's energy is a single point on that structure, stretched to the method's own bulk lattice, on 120 k-points in PBEsol and as dense a mesh in the others. Each slab's energy includes a small correction for the truncation of its Ewald sum. The runs began ferromagnetic, with collinear spins. There is no spin–orbit, zero-point or thermal term. No reconstruction was tried, though some real faces and edges have one.", "definitions": "A vicinal face is a regular staircase of terraces and steps, each one layer high. The step's energy is the face's energy less that of its terraces, for each period or length of step, so it includes the steps' interaction at this spacing. The terraces' part is read from a straight line through the energies of relaxed flat slabs of 5 to 15 layers, whose single points have 2048 k-points, at as many Ni atoms for the area projected on the terrace. That fit, and the mean that gives the terrace's work function, weight the thicker slabs more. The dipole is the fall in the work function from the flat terrace's, times the face's area for each period of step and the vacuum's permittivity, and is positive with its positive end outward. Each slab was cut from the bulk crystal with a centre of inversion, so that its two faces are alike, and no atom is held. Lengths are in Å, and atoms are listed from the outermost in. Neighbours are those within 2.94 Å as cut. An atom's move and the mean change in its distances to them are from the slab as cut. Its d centre is the mean energy of its filled d states, relative to the Fermi level. Its moment is that within its PAW sphere.", "known_errors": "This method missed our check against 13 measured step energies, some of which are free energies at high temperature. r²SCAN+rVV10's median error was 17% (PBEsol 11%, LDA 14%, RPBE 41%), within our mark of 20%, but only 61% of clearly different pairs came in the right order, where we asked for 80%. Its eight values on Cu, Ag, Pt and Pb were all within 20%, and two on TiN(100) within 31%. On Nb(110) it was five times the measured value, whose surface probably held oxygen. Its dipoles were 28% under the measured one on Cu(111), and 76% under on Pt(111). In PBEsol tests, steps' energies on Cu(111), Cu(100), Ru(0001), Mo(110) and Ir(111) stayed within ±1.5% in slabs 16 to 24 Å thick. Al's were up to 17% higher at 18 Å than at 24 Å with a denser k-mesh and wider smearing, and their dipoles were up to 3.5 times as large, or of the other sign. From 24 to 36 Å, four of Al's then stayed within ±3%, though their dipoles still moved by 10 to 28%. One on Ir(110) varied by ±9% from 18 to 30 Å, one on Pb(100) by ±10% from 18 to 24 Å, and one on Pb(111) by ±13% from 18 to 36 Å. On wide terraces of Cu and Ag, a k-mesh 1.7 times as dense each way moved them by 1 to 3%. Relaxing in each method moved those on Cu, Ru, Mo and TiN(100) by at most 0.5%. None of 13 steps found a lower structure when shaken in a cell twice as long.", "step_energy_meV_per_period": {"r²SCAN+rVV10": 180, "PBEsol": 210, "RPBE": 161, "LDA": 219}, "step_energy_meV_per_ang": {"r²SCAN+rVV10": 73.2, "PBEsol": 85.7, "RPBE": 64.0, "LDA": 90.3}, "changes_in_PBEsol's_energy_per_period_in_numerical_checks": {"a slab about 13 Å thick in place of 18": "+1 meV (1%)", "a k-mesh about 1.25 times as coarse each way": "-2 meV (1%)", "the two flat slabs of the nearest thicknesses in place of the line through all": "+2 meV (1%)"}, "vicinal_face's_surface_energy_J_per_m2": {"r²SCAN+rVV10": 2.909, "PBEsol": 2.708, "RPBE": 2.017, "LDA": 2.941}, "vicinal_face's_work_function_eV": {"r²SCAN+rVV10": 4.92, "PBEsol": 4.97, "RPBE": 4.63, "LDA": 5.25}, "step_dipole_debye_per_period": {"PBEsol": 0.071, "RPBE": 0.071, "LDA": 0.068}, "in_PBEsol": {"missing_neighbours_per_period_beyond_the_terraces'": 1.0, "estimate_from_the_terrace's_energy_and_square_roots_of_neighbour_counts_meV_per_period": 258, "fall_in_the_step's_energy_by_relaxation_meV_per_period": 37, "slab": {"face": "(11 -1 1)", "atoms": {"Ni": 57}, "thickness_in_the_terrace's_layers": 10.4, "cell_ang": [[2.448, 0.0, 0.0], [1.224, 13.575, 0.0], [0.0, 0.0, 29.5]], "upper_face's_atoms_that_lack_neighbours": ["Ni at 1.22 0.07 23.38; 7 neighbours; moved by +0.00 -0.04 -0.11; bonds -1.9%; d centre -1.67 eV; 0.74 μB", "Ni at 2.45 11.25 23.12; 8 neighbours; moved by +0.00 +0.00 -0.06; bonds -1.1%; d centre -1.71 eV; 0.74 μB", "Ni at 2.45 8.84 22.82; 8 neighbours; moved by +0.00 +0.01 -0.05; bonds -1.0%; d centre -1.70 eV; 0.73 μB", "Ni at 2.45 6.41 22.51; 8 neighbours; moved by +0.00 +0.01 -0.04; bonds -0.9%; d centre -1.70 eV; 0.73 μB", "Ni at 2.45 3.99 22.21; 8 neighbours; moved by +0.00 +0.02 -0.03; bonds -1.1%; d centre -1.72 eV; 0.74 μB", "Ni at 2.45 1.58 22.00; 10 neighbours; moved by +0.00 +0.04 +0.07; bonds -0.1%; d centre -1.89 eV; 0.67 μB"]}}, "terrace's_surface_energy_J_per_m2": {"r²SCAN+rVV10": 2.846, "PBEsol": 2.628, "RPBE": 1.96, "LDA": 2.857}, "terrace's_work_function_eV": {"r²SCAN+rVV10": 5.08, "PBEsol": 5.05, "RPBE": 4.71, "LDA": 5.33}, "bulk_lattices_ang": {"r²SCAN+rVV10": {"a": 3.47}, "PBEsol": {"a": 3.462}, "RPBE": {"a": 3.554}, "LDA": {"a": 3.426}}, "bulk_moments_muB": {"r²SCAN+rVV10": 0.73, "PBEsol": 0.63, "RPBE": 0.66, "LDA": 0.6}, "run_times": ["r²SCAN+rVV10 fit of a bulk lattice, in VASP (1 atoms): 470 s on 16 vCPUs (AMD EPYC).", "PBEsol fit of a bulk lattice, in VASP (1 atoms): 123 s on 16 vCPUs (AMD EPYC).", "RPBE fit of a bulk lattice, in VASP (1 atoms): 62 s on 16 vCPUs (Intel Xeon).", "LDA fit of a bulk lattice, in VASP (1 atoms): 122 s on 16 vCPUs (AMD EPYC).", "PBEsol relaxation of a slab, in VASP, 2 runs (41 to 57 atoms): 1,492 to 3,269 s each on 32 vCPUs (AMD EPYC).", "r²SCAN+rVV10 single point of a slab, in VASP (57 atoms): 14,687 s on 32 vCPUs (AMD EPYC).", "PBEsol relaxation of a slab, in VASP, 11 runs (5 to 15 atoms): 201 to 2,335 s each on 16 vCPUs (AMD EPYC, Intel Xeon).", "r²SCAN+rVV10 single point of a slab, in VASP, 12 runs (5 to 15 atoms): 749 to 16,497 s each on 16 vCPUs (AMD EPYC, Intel Xeon).", "PBEsol single point of a slab, in VASP, 3 runs (41 to 57 atoms): 3,685 to 7,492 s each on 32 vCPUs (AMD EPYC, Intel Xeon).", "PBEsol single point of a slab, in VASP, 15 runs (5 to 15 atoms): 208 to 4,193 s each on 16 vCPUs (AMD EPYC, Intel Xeon).", "RPBE single point of a slab, in VASP (57 atoms): 9,242 s on 32 vCPUs (AMD EPYC).", "RPBE single point of a slab, in VASP, 16 runs (5 to 15 atoms): 253 to 4,402 s each on 16 vCPUs (AMD EPYC, Intel Xeon).", "LDA single point of a slab, in VASP (57 atoms): 9,771 s on 32 vCPUs (AMD EPYC).", "LDA single point of a slab, in VASP, 16 runs (5 to 15 atoms): 272 to 4,782 s each on 16 vCPUs (AMD EPYC, Intel Xeon)."]}